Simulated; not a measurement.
{"formula": "Rb3CeY2Te6", "space_group": "C2/m", "property": "refractive index and optical absorption", "method": {"name": "r²SCAN+rVV10 by independent particles, moved to HSE06's gap, without excitons, local fields, phonons or spin–orbit coupling", "program": "dft", "known_error": "We have no test on magnets, and in our tests on 54 other crystals with direct gaps over 1.2 eV, it missed the refractive index measured below the gap by 3% on average."}, "notes": ["Spin–orbit coupling, which is left out, splits a partly filled f shell, and may change the gap and this spectrum markedly.", "The onsets share the error of HSE06's gap. We have no test on such magnets, and in our tests on 44 magnetic insulators of 3d metals HSE06 missed the measured gap by 0.7 eV on average.", "Coordinates of k are in the reciprocal axes of the conventional cell.", "The remaining notes are on the crystal's structure and ground state.", "r²SCAN leaves the 4f electron of trivalent Ce at the Fermi level, which can make an insulator a metal. A partly filled 4f shell has several states in r²SCAN, and a calculation can end in one that is up to 0.1 eV per atom above the lowest.", "r²SCAN+rVV10 can choose the wrong magnetic order, or give one to a crystal that really has none."], "caution": "Some of these results are doubtful; see the notes after them.", "values": {"refractive_index_at_long_wavelengths": 2.24, "electronic_permittivity": 5.04, "refractive_index_at_589_nm": 2.36, "refractive_index_at_589_nm_by_polarisation": {"perpendicular to the ab plane": 2.26, "along b": 2.41, "along a": 2.41}, "birefringence_at_long_wavelengths": 0.109, "birefringence_at_589_nm": 0.144, "abbe_number": null, "onset_of_direct_absorption_at_1_per_μm_eV": 3.59, "onset_above_band_gap_eV": 1.52, "onset_of_direct_absorption_at_10_per_μm_eV": 4.12, "direct_absorption_at_589_nm_per_μm": 0, "efficiency_of_an_ideal_solar_cell_0.5_μm_thick_by_direct_absorption_percent": 1.9}, "structure": {"cell": {"a": 7.88, "b": 13.65, "c": 8.83, "beta": 107.32}, "sites": [["Rb", "2a", 0, 0, 0], ["Rb", "4g", 0, 0.3362, 0], ["Ce", "2d", 0, 0.5, 0.5], ["Y", "4h", 0, 0.167, 0.5], ["Te", "4i", 0.2255, 0, 0.7031], ["Te", "8j", 0.2393, 0.329, 0.7044]], "relaxed_in": "r²SCAN+rVV10", "starting_structure": "a calculated one from the Alexandria database"}, "ground_state": {"method": "r²SCAN+rVV10", "program": "dft", "energy_above_hull_meV_per_atom": 2, "magnetic_order": "ferromagnetic", "kind_of_order_is_decided_in_this_method": false}, "notes_on_the_results": {"notes": ["Every transition is moved up by 1.61 eV, which makes the least direct gap 2.65 eV, as in HSE06. The band gap in HSE06 is 2.07 eV, and without a phonon or the flip of a spin nothing is absorbed between the two.", "The transition across r²SCAN+rVV10's least direct gap, at the zone-boundary point k = (0, 1, 0), is weak: its Kane energy 2|p|²/m is 0.01 eV, as a mean over polarisations. That is summed over the 2 transitions within about 0.03 eV of the lowest. The first transition at that point whose mean Kane energy is 1 eV or more lies 1.46 eV higher.", "Direct absorption that is under 1 per μm, but can still matter in a thick piece, begins at the least direct gap of 2.65 eV.", "Some polarisation reaches 1 per μm at 3.56 eV, and at 3.90 eV all of them do, a spread of 0.34 eV. The first polarisation lies along b and the last perpendicular to the ab plane, 90° apart.", "Up to 10 eV, the mean ε₂, smoothed by 0.1 eV, has peaks of 9.7 at 4.5 eV and 8.3 at 6.5 eV.", "The mean index rises by 0.0995 from 656 to 486 nm, for an Abbe number of 13.7, which doesn't count, since the crystal absorbs at or near those wavelengths.", "Sunlight (AM1.5G) offers 13.1 mA/cm² above the band gap of 2.07 eV, of which a film 500 nm thick on a mirror, with no reflection at its front, absorbs 1.2 by direct transitions. With only the radiative loss of a perfect absorber with that gap, a film's efficiency would be 1.9%. That is as uncertain as the absorption near the edge.", "The shift exceeds the gap that it corrects, so the strength of the absorption near the edge is uncertain. Where that absorption is strong, the index is uncertain too, even at long wavelengths. In a magnet one shift for all transitions is crude, and those within an ion's own shell, which colour many such crystals, are missing. If p, d or f levels of Te form a band edge, spin–orbit coupling mixes them, which can brighten a weak or forbidden transition, though not one that parity forbids, and can shrink the spread between polarisations. r²SCAN+rVV10 misplaces the f levels of Ce, so the transitions from or to them are unreliable.", "The remaining notes are on the crystal's structure and ground state.", "The magnetic order is undecided, since the lowest states are too close to rank with confidence.", "The magnetic order is in doubt, since the runs that ranked the orders may have filled the orbitals differently.", "Beside the open 4f shell of trivalent Ce, the gap in r²SCAN+rVV10 usually opens at the 4f levels, and one of this size was typically a third of HSE06's in our tests."]}, "run_times": {"this_property": ["HSE06 single point with band energies, with its SCF unconverged (12 atoms, 3×3×3 k-mesh, bands at 8 k-points, spin-polarised): 2.3 min on 16 vCPUs (Intel Xeon).", "HSE06 single point with band energies (12 atoms, 3×3×3 k-mesh, bands at 8 k-points, spin-polarised): 8.0 min on 16 vCPUs (AMD EPYC).", "r²SCAN+rVV10 single point with independent-particle optics, 2 runs (12 atoms, 100 k-points, spin-polarised): 2.9 min (1 k-point for the optics, 43 empty bands) and 13 min (99 empty bands, k·p interpolation between the k-points) on 16 vCPUs.", "Together these used 6.9 vCPU-hours."]}}